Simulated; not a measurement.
{"formula": "DyCuGe", "space_group": "P6_3mc", "property": "relaxed structure and ground state", "method": {"name": "revPBE", "program": "our DFT code", "in_general": "The crystal is relaxed with density functional theory in our DFT code, a plane-wave PAW code, using revPBE, a GGA functional, with spin. DFT starts from a learned potential's guess (PET-MAD or PET-OMat) where that lies near the starting structure, and from the starting structure too where the guess goes far. A few collinear magnetic orders are tried wherever a moment survives, and the relaxation keeps the starting symmetry unless such an order lowers it. All this is at 0 K, for perfectly ordered crystals, without zero-point energy, spin–orbit coupling, a Hubbard U or long-range dispersion forces.", "caveats": ["Holding 4f in the core can leave false steps in formation energy against La and Lu, which keep it in the valence. We haven't measured them in revPBE. A frozen 4f shell overstates the lanthanides' contraction. In our r²SCAN tests against measured cells, insulators' volumes were typically 2% too large with Pr or Nd and 1 to 2% too small with Dy to Tm, against 0.5% too large with Y, La or Lu.", "Our PAW files hold the 4f electrons of Dy in the core, as those of a trivalent ion, so its 4f moments and levels are left out unless a method treats that shell by name."]}, "notes": ["Dy is calculated as trivalent, with its 4f electrons held in the core, so their moment and levels are left out. Its PAW file is pslibrary's, regenerated by Quantum ESPRESSO 7.5's atomic code with an added f projector that was set by agreement with VASP.", "Holding 4f in the core can leave false steps in formation energy against La and Lu, which keep it in the valence. We haven't measured them in revPBE. A frozen 4f shell overstates the lanthanides' contraction. In our r²SCAN tests against measured cells, insulators' volumes were typically 2% too large with Pr or Nd and 1 to 2% too small with Dy to Tm, against 0.5% too large with Y, La or Lu."], "values": {"volume_Å3_per_atom": 19.53, "density_g_per_cm3": 8.47, "formation_energy_eV_per_atom": -0.674, "band_gap_eV": 0.0, "magnetic_order_without_4f_moments": "none"}, "structure": {"cell": {"a": 4.279, "c": 7.387}, "sites": [["Dy", "2a", 0, 0, 0], ["Cu", "2b", "1/3", "2/3", 0.2258], ["Ge", "2b", "1/3", "2/3", 0.7703]], "relaxed_in": "revPBE", "starting_structure": "a calculated one from the Materials Project", "before_relaxation": {"space_group": "P6_3mc", "cell": {"a": 4.232, "c": 7.203}, "sites": [["Dy", "2a", 0, 0, 0], ["Cu", "2b", "1/3", "2/3", 0.2139], ["Ge", "2b", "1/3", "2/3", 0.7758]]}}, "notes_on_the_results": {"notes": ["Relaxed DyCuGe: space group P6_3mc, 6 atoms in the primitive cell, 19.53 Å³ per atom, 8.47 g/cm³", "Neighbours: Dy has 6 Cu (3 at 2.98 and 3 at 3.20 Å), 6 Ge (3 at 3.00 and 3 at 3.18 Å) and 2 Dy at 3.69 Å. Cu has 3 Ge at 2.49 Å and 6 Dy (3 at 2.98 and 3 at 3.20 Å). Ge has 3 Cu at 2.49 Å and 6 Dy (3 at 3.00 and 3 at 3.18 Å).", "Formation energy: −0.674 eV per atom, from hcp Dy (space group P6_3/mmc), fcc Cu (space group Fm-3m) and Ge (space group Fd-3m).", "Magnetism: no moments. No lower state came from starting with parallel spins. Dy's 4f moment is left out, since its 4f electrons are held in the core.", "Band gap (revPBE): none, so it is a metal. Its electrons could fill whole bands, but these overlap the next by at least 1.14 eV. The density of states at the Fermi level, averaged over about 0.1 eV, is 0.19 per eV per atom."]}, "run_times": {"this_calculation": ["The learned potential PET-OMat, first guess at the structure, which DFT may not use (6 atoms): 9 s on 4 vCPUs (Intel Xeon).", "Our DFT code, revPBE single point, 5 runs (6 atoms): from 7 s (320 k-points, light settings) to 25 s (320 k-points, spin-polarised, light settings) on 4 vCPUs (Intel Xeon), summing to 87 s.", "Our DFT code, revPBE relaxation (6 atoms, 405 k-points, 8 steps): 87 s on 4 vCPUs (Intel Xeon).", "Our DFT code, revPBE single point with band energies (6 atoms, 486 k-points, bands at 155 k-points): 38 s on 4 vCPUs (Intel Xeon).", "Together these used 15 vCPU-minutes."]}}